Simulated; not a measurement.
{"formula": "Ti3O3N2", "space_group": "Cmc2_1", "property": "orbital make-up of the electronic states", "method": {"name": "r²SCAN, with Löwdin's projections of the states", "program": "our DFT code", "known_error": "In our tests on 61 crystals, our DFT code and VASP agreed within 0.05 eV on a centre and 1 point on a share nine times in ten, but another choice of orbitals often changes a share by 10 to 60% of itself, and typically moves a centre by 0.1 eV, or by 0.3 for an early metal's d and 0.7 for a metal's p."}, "notes": ["Our DFT code projects the states on free atoms' orbitals, made orthogonal by Löwdin's method, and our own script averages over energy, so counts and shares are approximate.", "A shell's centre is the mean energy of the middle 80% of its filled states, over all its element's atoms, and its marks are the means around their 10% and 90% points. Its count includes its share of the bonds, so a formally empty shell has one too.", "What a shell has below the lowest energy that is counted, as in the 2s bands of N, O and F, is left out, so its count can be short.", "Energies are from the valence-band top, and states are counted down to −12 eV. A shell may have gaps between its marks, so its centre is a mean and needn't be a level. Weight in a distant band can pull a mark far out, and the centre too.", "The shares of the highest filled and the lowest empty state are means over any states that are degenerate with them. Those within 0.3 eV can differ, since a flatter band nearby can outweigh that state.", "The rest of the states lies in shells that aren't named, such as most elements' outer s, or in no orbital, as between the atoms. Most metals' empty p shells aren't projected on, so their neighbours' counts and shares take in part of that weight.", "The remaining notes are on the crystal's structure and ground state.", "The gap in r²SCAN is typically 20 to 30% too narrow, by our tests."], "structure": {"cell": {"a": 3.74, "b": 9.86, "c": 9.971}, "sites": [["Ti", "4a", 0, 0.1339, 0], ["Ti", "4a", 0, 0.1345, 0.3908], ["Ti", "4a", 0, 0.1946, 0.6954], ["O", "4a", 0, 0.0454, 0.8222], ["O", "4a", 0, 0.246, 0.1805], ["O", "4a", 0, 0.3139, 0.5188], ["N", "4a", 0, 0.0463, 0.5585], ["N", "4a", 0, 0.3029, 0.8645]], "relaxed_in": "r²SCAN", "starting_structure": "a calculated one from the Materials Project"}, "values": {"filled_shells": {"Ti 3d": {"electrons_per_atom": 2.0, "centre_eV": -3.26, "lower_mark_eV": -5.2, "upper_mark_eV": -0.9}, "O 2p": {"electrons_per_atom": 4.9, "centre_eV": -3.79, "lower_mark_eV": -5.3, "upper_mark_eV": -1.7}, "N 2p": {"electrons_per_atom": 4.1, "centre_eV": -1.73, "lower_mark_eV": -4.1, "upper_mark_eV": -0.3}}, "shares_within_0.3_eV_of_the_valence_band_top_percent": {"N 2p": 69, "O 2p": 16, "Ti 3d": 12, "the rest": 3}, "shares_within_0.3_eV_of_the_conduction_band_bottom_percent": {"Ti 3d": 94, "O 2p": 3, "N 2p": 2, "the rest": 2}, "shares_of_the_highest_filled_state_percent": {"N 2p": 70, "O 2p": 20, "Ti 3d": 7, "the rest": 3}, "shares_of_the_lowest_empty_state_percent": {"Ti 3d": 98, "O 2p": 2}}, "ground_state": {"method": "r²SCAN", "program": "our DFT code", "energy_above_hull_meV_per_atom": 60, "magnetic_order": "none"}, "notes_on_the_results": {"notes": ["The remaining notes are on the crystal's structure and ground state.", "Another structure of this formula, one from the Materials Project in space group Cm, lies 49 meV per atom below the crystal."]}, "run_times": {"this_property": ["Our DFT code, r²SCAN single point with density of states (16 atoms, 147 k-points, 1,536-point k-mesh for the density of states): 53 s on 16 vCPUs (AMD EPYC)."]}}